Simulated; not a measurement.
{"formula": "Sb2S3", "space_group": "P-1", "property": "point defect", "of": {"defect": "P on S's site", "site": ["S", "2i", 0.2777, 0.4308, 0.6141]}, "method": {"name": "HSE06 supercell at one k-point, with the atoms held where r²SCAN+rVV10 left them after a search in PBEsol, and corrected for its size", "program": "VASP 6.6.1, with our DFT code for the band gap and the permittivities, and pydefect 0.10.1 for the correction"}, "notes": ["Only the nearest neighbours are listed, so longer bonds may be left out.", "The remaining notes are on the crystal's structure and ground state.", "The gap in r²SCAN+rVV10 is typically 20 to 30% too narrow, by our tests."], "caution": "Some of these results are doubtful; see the notes after them.", "structure": {"cell": {"a": 6.211, "b": 8.804, "c": 10.501, "alpha": 100.19, "beta": 97.85, "gamma": 89.09}, "sites": [["Sb", "2i", 0.0624, 0.1378, 0.1507], ["Sb", "2i", 0.1632, 0.8184, 0.3454], ["Sb", "2i", 0.42, 0.6965, 0.6632], ["Sb", "2i", 0.3882, 0.3664, 0.8343], ["S", "2i", 0.0593, 0.0904, 0.3766], ["S", "2i", 0.0383, 0.27, 0.8752], ["S", "2i", 0.2321, 0.394, 0.2366], ["S", "2i", 0.2777, 0.4308, 0.6141], ["S", "2i", 0.3106, 0.7678, 0.8841], ["S", "2i", 0.4879, 0.892, 0.2608]], "relaxed_in": "r²SCAN+rVV10", "starting_structure": "a guess, made by putting other elements into another crystal's structure, and relaxing or resizing it with learned potentials"}, "values": {"host_band_gap_eV": 2.44, "stable_charges": [1, -1], "transition_levels": [{"charges": "+1/-1", "above_valence_band_eV": 1.18, "below_conduction_band_eV": 1.26}]}, "ground_state": {"method": "r²SCAN+rVV10", "program": "our DFT code", "energy_above_hull_meV_per_atom": 39, "magnetic_order": "none"}, "notes_on_the_results": {"notes": ["Charges from +1 to −1 were calculated, in a supercell of 60 atoms whose images lie 10.9 Å apart. There, at one mean-value k-point, away from Γ, VASP relaxed eleven defect structures with PBEsol, and then, with r²SCAN+rVV10, the best at each charge that the defect held. A relaxation stops, often at its first step in the second functional, once it is predicted to gain under 4 meV more in the first or 8 meV in the second, and that gain is counted. One that runs out of steps may have up to 50 meV left. The size correction (after Kumagai and Oba) uses a static permittivity of 8.0 to 12.2 by axis. Of three sites it is on the one that is lowest at a charge of −1, by 0.12 and 0.24 eV in PBEsol. Its other charges were started only there, and on another site its levels may differ. Of the six sites that S has, only three were calculated.", "VASP then ran HSE06 on three of the defect's structures and on the perfect cell, with the atoms held. Those are the states that were stable in r²SCAN or might become so, and the hybrid hasn't tested any other charge. The valence-band top is the perfect cell's highest level, moved by r²SCAN's step from its k-point to the true top, and the gap of 2.4 eV is HSE06's by our DFT code. These values leave out spin–orbit coupling, which narrows the ground state's gap by 0.03 eV.", "As the Fermi level rises through the gap, the defect's charge goes from +1 to −1. (+1/−1) lies 1.18 eV above the valence-band top and 1.26 eV below the conduction-band bottom. It takes more than one electron at once (negative U), and there the charge 0 lies 0.16 eV higher.", "Counting from the valence-band top, the study from r²SCAN+rVV10's energies, in the same gap, has (+1/−1) at 1.09 eV.", "At a charge of −1, it has 3 Sb at 2.53 to 2.68 Å, where S had 2 Sb at 2.47 Å, and lies 0.3 Å off the site, and one Sb atom has moved 0.9 Å towards the defect's site. At a charge of +1, it has 1 S at 2.17 Å and 1 Sb at 2.53 Å, where S had 2 Sb at 2.47 Å (of which 1 Sb is now 2.67 Å away), and lies 0.4 Å off the site, and one S atom has moved 1.1 Å towards the defect's site.", "HSE06 often makes so wide a gap too narrow, by a few tenths of an eV or, in the widest, by over 2 eV, so levels may lie further from one edge or both than is given, and one just inside the true gap may be missed.", "The remaining notes are on the crystal's structure and ground state.", "The crystal lies 39 meV per atom above another structure of this formula, one from the Materials Project in space group Pnma, whose strongest bonds, judged by their lengths, form chains."], "on_the_method": {"known_error": "Only two deep acceptors' levels were checked, which were 0.06 and 0.13 eV deeper than measured."}}, "run_times": {"this_property": ["Our DFT code, r²SCAN single point (20 atoms, 24 k-points): 18 s on 4 vCPUs (AMD EPYC).", "Our DFT code, r²SCAN single point (20 atoms, 72 k-points): 14 s on 16 vCPUs (AMD EPYC).", "Our DFT code, r²SCAN single point with band energies, 3 runs (20 atoms, 24 k-points): from 9 s (bands at 15 k-points) to 14 s (bands at 45 k-points) on 16 vCPUs (AMD EPYC), summing to 36 s.", "Our DFT code, HSE06 single point with band energies (20 atoms, 24 k-points, bands at 4 k-points): 4.2 min on 32 vCPUs (AMD EPYC).", "Our DFT code, r²SCAN single point with band energies (20 atoms, 40 k-points, bands at 4 k-points): 11 s on 16 vCPUs (AMD EPYC).", "Our DFT code, r²SCAN DFPT Γ-point phonons, permittivity and Born charges with their ground state (20 atoms, 36 k-points, further k-points of its own for the field's response): 2.2 min on 16 vCPUs (AMD EPYC).", "pydefect, finite-size charge corrections, 12 runs: 2 to 3 s each on 4 vCPUs, summing to 33 s.", "Its runs, timed or not, include those on the perfect crystal, and the semilocal search for the defect's structures."]}}